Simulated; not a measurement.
{"formula": "Na3EuF7", "space_group": "Cm", "property": "relaxed structure and formation energy", "method": {"name": "r²SCAN", "program": "dft", "known_error": "On oxides and halides in our tests, it missed measured formation enthalpies by 0.07 eV per atom and volumes by 1% on average. Its competing phases and elements may have used any of our builds. Put on one zero, their energies agreed within 0.13 meV per atom in nine of ten, but about one magnetic run in fifty ended in another state."}, "notes": ["A learned potential took the relaxation's first steps, and DFT finished it. No distortion of lower symmetry was looked for, except any that an order of spins or orbitals brings, so the crystal may be unstable against one.", "The hull is built from a list of measured and predicted phases of these elements, in the same method. Most of those were relaxed by a learned potential and then loosely by DFT, which in a few left the potential's cell as it was.", "A label such as Na1 counts that element's sites, in the structure's order.", "The formation energy is relative to bcc Na, distorted bcc Eu (antiferromagnetic in r²SCAN) and F₂ molecules.", "Our list of phases has no other structure of this formula, so none was compared.", "r²SCAN puts Eu's filled 4f levels too high, which narrows the gap of a compound of divalent Eu or closes it, and its volume can be 5% too small. It also binds trivalent Eu too weakly, by about 0.6 eV for each Eu atom beyond its usual error, in our test against measurement.", "Beside the open 4f shell of trivalent Ce, Eu or Yb, the gap in r²SCAN usually opens at the 4f levels, and was 4 to 8 times too narrow in our tests on five oxides.", "r²SCAN can choose the wrong magnetic order, or give one to a crystal that really has none."], "caution": "Some of these results are doubtful; see the notes after them.", "structure": {"cell": {"a": 7.928, "b": 7.501, "c": 6.59, "beta": 126.41}, "sites": [["Na", "2a", 0, 0, 0], ["Na", "4b", -0.0012, 0.2703, 0.5399], ["Eu", "2a", 0.4558, 0, 0.002], ["F", "2a", 0.1017, 0, 0.7411], ["F", "2a", 0.3577, 0, 0.2623], ["F", "2a", 0.6676, 0, 0.89], ["F", "4b", 0.1235, 0.2831, 0.2622], ["F", "4b", 0.3556, 0.2331, 0.761]], "relaxed_in": "r²SCAN", "before_relaxation": {"source": "a calculated one from the Alexandria database", "space_group": "Cm", "cell": {"a": 8.046, "b": 7.725, "c": 6.657, "beta": 126.25}, "sites": [["Na", "2a", 0, 0, 0], ["Na", "4b", 0.0022, 0.2709, 0.5429], ["Eu", "2a", 0.4613, 0, 0.009], ["F", "2a", 0.1031, 0, 0.7331], ["F", "2a", 0.3559, 0, 0.261], ["F", "2a", 0.6599, 0, 0.8771], ["F", "4b", 0.127, 0.28, 0.2698], ["F", "4b", 0.3609, 0.2388, 0.7691]]}}, "values": {"formation_energy_eV_per_atom": -3.052, "energy_above_hull_meV_per_atom": 34, "cohesive_energy_eV_per_atom": 4.1, "band_gap_eV": 0.36, "gap_is_direct": false, "least_direct_gap_eV": 0.53, "density_g_per_cm3": 3.73, "volume_Å3_per_atom": 14.33, "magnetic_order": "ferromagnetic", "kind_of_order_is_decided_in_this_method": true, "net_moment_μB_per_formula_unit": 5.0, "dimensions_of_bonding": 3, "is_polar": true, "nearest_neighbours_Å": {"Eu–F": 2.16, "Na–F": 2.27}, "neighbours": {"Na1 and Na2": "7 F at 2.27 to 2.55 Å", "Eu": "7 F at 2.16 to 2.26 Å", "F1, F2, F3 and F5": "1 Eu at 2.17 to 2.26 Å and 3 Na at 2.27 to 2.53 Å", "F4": "1 Eu at 2.16 Å and 3 Na (1 at 2.43, 1 at 2.54 and 1 at 2.55 Å)"}, "shortest_distances_of_other_pairs_Å": {"Na–Na": 3.45, "Na–Eu": 3.61}, "lowest_mixture_of_other_formulas": [{"formula": "NaEuF4", "space_group": "I4_1/amd", "share_of_atoms": 0.545, "formation_energy_eV_per_atom": -3.683, "structure_is_by_analogy": true}, {"formula": "NaF", "space_group": "Fm-3m", "share_of_atoms": 0.364, "formation_energy_eV_per_atom": -2.951, "structure_is_from": "the Materials Project"}, {"formula": "F2", "space_group": "C2/c", "share_of_atoms": 0.091, "formation_energy_eV_per_atom": -0.048, "structure_is_from": "the Materials Project"}], "energy_above_that_mixture_meV_per_atom": 34}, "notes_on_the_results": {"notes": ["Through its 7 F, each Na shares edges with 6 Na and 3 Eu, and corners with 2 Na and 1 Eu. Through its 7 F, Eu shares edges with 9 Na, and corners with 3 Na.", "Its Eu has a moment of about 6 μB, which marks it as trivalent, or nearly so. The real trivalent ion has no moment in its ground state, since its orbital moment, which is left out here, cancels its spin. r²SCAN also puts its one empty majority-spin 4f level at or just above the Fermi level, which closes any real gap or makes it far too narrow.", "The band gap is indirect, from Γ to the zone-boundary point k = (0, 1, 0). Both edges of the gap belong to the majority spin. The least direct gap within one spin lies at the zone-boundary point k = (0, 0, 0.5). Here k is in the reciprocal axes of the conventional cell."]}, "run_times": {"relaxation_and_ground_state": ["The learned potential PET-OMat, first guess at the structure, which DFT may not use (11 atoms): 8 s on 4 vCPUs (AMD EPYC).", "r²SCAN single point, 7 runs (11 atoms, spin-polarised): from 23 s (75 k-points, light settings) to 34 s (100 k-points, light settings) on 4 vCPUs (Intel Xeon), summing to 3.3 min.", "r²SCAN single point, 11 runs (spin-polarised): from 6 s (22 atoms, 40 k-points, light settings) to 3.8 min (44 atoms, 96 k-points) on 16 vCPUs, summing to 7.4 min.", "r²SCAN relaxation (11 atoms, 120 k-points, spin-polarised, 6 steps): 24 s on 16 vCPUs (Intel Xeon).", "r²SCAN single point with band energies, 2 runs (11 atoms, 384 k-points, spin-polarised): 38 s (bands at 29 k-points) and 51 s (bands at 227 k-points) on 16 vCPUs (Intel Xeon).", "Together these used 2.7 vCPU-hours."]}}